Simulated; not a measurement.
{"formula": "C2H8FN4O4P", "space_group": "Cc", "property": "refractive index and optical absorption", "method": {"name": "r²SCAN+rVV10 by independent particles, moved to HSE06's gap, without excitons, local fields, phonons or spin–orbit coupling", "program": "dft", "known_error": "In our tests on three crystals of molecules or rare-gas atoms the refractive index was 6 to 9% too high, partly because their relaxed cells are denser than the measured ones."}, "notes": ["Local fields, which are strong in a molecule or a molecular ion, would lower the index most along its bonds, and can halve the birefringence, though they hardly changed a carbonate's.", "The onsets rest on HSE06's gap, which is too narrow in such crystals, and leave out excitons, which lower a real edge and so take back much of that error, or reverse it. In our two tests, that gap lay 0.3 and 0.4 eV above the measured edge of absorption.", "Coordinates of k are in the reciprocal axes of the conventional cell.", "The remaining notes are on the crystal's structure and ground state.", "In a crystal of molecules, the gap in r²SCAN+rVV10 was typically 35 to 45% narrower than by G₀W₀ in our tests."], "values": {"refractive_index_at_long_wavelengths": 1.58, "electronic_permittivity": 2.51, "refractive_index_at_589_nm": 1.6, "refractive_index_at_589_nm_by_polarisation": {"along b": 1.5, "at 20° from c": 1.63, "at 11° from a": 1.67}, "birefringence_at_long_wavelengths": 0.157, "birefringence_at_589_nm": 0.166, "abbe_number": 52, "onset_of_direct_absorption_at_1_per_μm_eV": 6.63, "onset_above_band_gap_eV": 0.0, "onset_of_direct_absorption_at_10_per_μm_eV": 6.64, "direct_absorption_at_589_nm_per_μm": 0, "efficiency_of_an_ideal_solar_cell_0.5_μm_thick_by_direct_absorption_percent": 0.0}, "structure": {"cell": {"a": 6.613, "b": 6.873, "c": 15.963, "beta": 98.7}, "sites": [["C", "4a", 0, 0.0337, 0], ["C", "4a", 0.2485, 0.4425, 0.0896], ["H", "4a", 0.068, 0.0844, 0.6174], ["H", "4a", 0.0854, 0.3317, 0.1736], ["H", "4a", 0.2443, 0.0647, 0.9372], ["H", "4a", 0.2128, 0.4055, 0.446], ["H", "4a", 0.3068, 0.0113, 0.5401], ["H", "4a", 0.3514, 0.2934, 0.2007], ["H", "4a", 0.4092, 0.3526, 0.3842], ["H", "4a", 0.4786, 0.043, 0.3213], ["P", "4a", 0.289, 0.2106, 0.7728], ["O", "4a", 0.0919, 0.2797, 0.7979], ["O", "4a", 0.1003, 0.4943, 0.5407], ["O", "4a", 0.2916, 0.1417, 0.6845], ["O", "4a", 0.3898, 0.0625, 0.8417], ["N", "4a", 0.1963, 0.0342, 0.9931], ["N", "4a", 0.2302, 0.3457, 0.1605], ["N", "4a", 0.3616, 0.4031, 0.4375], ["N", "4a", 0.4479, 0.4656, 0.0736], ["F", "4a", 0.4479, 0.3832, 0.7876]], "relaxed_in": "r²SCAN+rVV10", "starting_structure": "a measured one from the Crystallography Open Database"}, "ground_state": {"method": "r²SCAN+rVV10", "program": "dft", "energy_above_hull_meV_per_atom": 28, "magnetic_order": "none"}, "notes_on_the_results": {"notes": ["Every transition is moved up by 1.08 eV, which makes the least direct gap 6.63 eV, as in HSE06. That is also its band gap.", "The transition across r²SCAN+rVV10's least direct gap, at the zone-boundary point k = (0.5, 0.5, 0), is weak: its Kane energy 2|p|²/m is 0.55 eV, as a mean over polarisations. The first transition at that point whose mean Kane energy is 1 eV or more lies 0.08 eV higher. But absorption is strong just above that gap, so the transition across the least direct gap doesn't describe the edge.", "Up to 14 eV, the mean ε₂, smoothed by 0.1 eV, has peaks of 3.9 at 6.8 eV, 1.3 at 9.5 eV and 2.0 at 11.7 eV."]}, "run_times": {"this_property": ["HSE06 single point with band energies (40 atoms, 15 k-points, bands at 6 k-points): 29 s on 16 vCPUs (AMD EPYC).", "r²SCAN+rVV10 single point with independent-particle optics (40 atoms, 48 k-points, 169 bands, k·p interpolation between the k-points): 35 s on 16 vCPUs (AMD EPYC).", "r²SCAN+rVV10 single point with independent-particle optics (40 atoms, 48 k-points, 1 k-point for the optics, 68 empty bands): 21 s on 16 vCPUs (AMD EPYC).", "Together these used 23 vCPU-minutes."]}}